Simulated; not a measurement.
{"formula": "GaP", "space_group": "F-43m", "property": "point defect", "of": {"defect": "interstitial Ga"}, "method": {"name": "HSE06 supercell at one k-point, with the atoms relaxed from where r²SCAN left them after a search in PBEsol, and corrected for its size, with r²SCAN's changes of energy in a larger supercell of 128 atoms", "program": "VASP 6.6.1, with our DFT code for the band gap and the permittivities, and pydefect 0.10.1 for the correction", "known_error": "This sort of defect wasn't checked systematically, but donors' levels deeper than 0.1 eV were 0.3 eV from measured ones on average, and anion vacancies' 0.5 eV; those tests had no larger supercell and no relaxation in the hybrid."}, "notes": ["Charges from +3 to −1 were calculated, in a supercell of 54 atoms whose images lie 11.6 Å apart. There, at one mean-value k-point, away from Γ, VASP relaxed twelve defect structures with PBEsol, and then, with r²SCAN, the best at each charge that the defect held. A relaxation stops, often at its first step in the second functional, once it is predicted to gain under 4 meV more in the first or 8 meV in the second, and that gain is counted. One that runs out of steps may have up to 50 meV left. The size correction (after Kumagai and Oba) uses a static permittivity of 11.4.", "Each charge's spin was chosen in PBEsol, at a k-point that splits degenerate levels, so a higher one may be the true one. Only the nearest neighbours are listed, so longer bonds may be left out.", "A shallow level's depth isn't the hybrid's own, since the model takes its mass and permittivity from the study in r²SCAN.", "The remaining notes are on the crystal's structure and ground state.", "The gap in r²SCAN is typically 20 to 30% too narrow, by our tests."], "caution": "Some of these results are doubtful; see the notes after them.", "structure": {"cell": {"a": 5.452}, "sites": [["Ga", "4a", 0, 0, 0], ["P", "4c", 0.25, 0.25, 0.25]], "relaxed_in": "r²SCAN", "starting_structure": "a measured one from the Crystallography Open Database"}, "values": {"host_band_gap_eV": 2.27, "stable_charges": [2, 1, 0], "further_charges_may_be_stable": true, "transition_levels": [{"charges": "+2/+1", "above_valence_band_eV": 0.7, "below_conduction_band_eV": 1.56}, {"charges": "+1/0", "above_valence_band_eV": 2.23, "below_conduction_band_eV": 0.03, "kind": "shallow donor"}], "capture_of_a_carrier": {"charge_before": 2, "captures": "electron", "zero_phonon_line_eV": 1.56, "relaxation_energy_eV": 0.11, "mean_phonon_energy_meV": 34, "huang_rhys_factor": 3.2, "classical_barrier_to_nonradiative_capture_eV": 4.93, "emission_peak_if_radiative_eV": 1.45, "emission_width_at_300_K_eV": 0.19}}, "ground_state": {"method": "r²SCAN", "program": "our DFT code", "energy_above_hull_meV_per_atom": 0, "magnetic_order": "none"}, "notes_on_the_results": {"notes": ["VASP then relaxed the perfect cell and five of the defect's structures in HSE06, on the same lattice. The perfect cell's atoms hardly moved. The valence-band top is the perfect cell's highest level, moved by r²SCAN's step from its k-point to the true top, and the gap of 2.3 eV is HSE06's by our DFT code.", "A charge of +3 isn't counted, since its last carriers may belong to the host, and stay near the defect only in so small a cell. But it may be a real state of the defect.", "With r²SCAN, VASP also relaxed the states that are stable or nearly so in a larger supercell, of 128 atoms whose images lie 15.4 Å apart, and corrected them likewise. That changed their energies by 0.00 eV at +2, +0.04 eV at +1 and 0.00 eV at 0. HSE06 wasn't run in that cell, and its energies at those charges are given the same changes.", "As the Fermi level rises through the gap, the defect's charge seems to go from +3 to +2, then +1, then 0. (+3/+2) isn't settled, and came out 0.16 eV above the valence-band top and 2.10 eV below the conduction-band bottom. (+2/+1) lies 0.70 eV above the valence-band top and 1.56 eV below the conduction-band bottom. (+1/0) is shallow: no deeper state of its electron was found, and a hydrogen-like model with a calculated band mass of 0.32 free-electron masses binds it by roughly 0.034 eV. No negative state was found to be stable in the gap (though the crossing (+1/−1) lies only 0.15 eV inside the conduction band).", "Counting from the valence-band top, the study from r²SCAN's energies, in the same gap, has (+2/+1) at 0.55 eV; (+1/0) shallow, about 0.034 eV from the conduction-band bottom by a hydrogen-like model.", "At a charge of +3, it has 4 P at 2.38 Å and 6 Ga at 2.88 Å. At a charge of +2, with one unpaired electron and 37% of the atoms' spin on one Ga, it has 4 P at 2.39 to 2.42 Å and 6 Ga at 2.86 Å. At a charge of +1, it has 4 P at 2.42 to 2.46 Å and 6 Ga at 2.79 to 2.85 Å.", "The defect's own relaxation in HSE06 gained 0.01 eV at +3, 0.00 eV at +2, 0.00 eV at +1, 0.01 eV at 0 and 0.08 eV at −1.", "At a charge of +2 the defect can capture an electron from the conduction-band bottom, which frees 1.56 eV. The atoms then move, by 1.0 amu^½ Å in mass-weighted distance, and give 0.11 eV to phonons, so the emission peaks at 1.45 eV. By the forces that set off that motion, the phonons' mean energy is 34 meV, and so the Huang–Rhys factor is 3.2. That makes the band 0.14 eV wide at half its height in the cold, and 0.19 eV at 300 K. The two states' parabolas cross 4.9 eV up, which is the classical barrier to capture without light. Any error in HSE06's gap passes into these energies. Stiff modes rule the phonons' mean energy, so the Huang–Rhys factor is a lower bound. In our one test, HSE06 put the emission of C in GaN 0.6 eV too low.", "That near the valence-band top, and at so high a charge, (+3/+2) may not lie in the gap at all, given the error of the correction for the cell's size."]}, "run_times": {"this_property": ["Our DFT code, r²SCAN single point (2 atoms, 6×6×6 k-mesh): 5 s on 4 vCPUs (Intel Xeon).", "Our DFT code, HSE06 single point with band energies (2 atoms, 6×6×6 k-mesh, bands at 2 k-points): 8 s on 16 vCPUs (AMD EPYC).", "Our DFT code, r²SCAN single point with band energies (2 atoms, 432 k-points, bands at 4 k-points): 2 s on 4 vCPUs (AMD EPYC 9R45).", "Our DFT code, r²SCAN DFPT Γ-point phonons, permittivity and Born charges with their ground state (2 atoms, 7×7×7 k-mesh, 12×12×12 k-mesh for the density and further k-points of its own for the field's response): 9 s on 4 vCPUs (Intel Xeon 6975P-C).", "pydefect, finite-size charge corrections, 23 runs: 1 to 3 s each on 4 vCPUs, summing to 48 s.", "Its runs, timed or not, include those on the perfect crystal, and the semilocal search for the defect's structures."]}}